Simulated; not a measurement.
{"formula": "Ho5Rh3", "space_group": "P6_3/mcm", "property": "optical response and colour of a metal", "method": {"name": "r²SCAN", "program": "our DFT code", "known_error": "In our tests on 21 metals, its reflectance near 633 nm missed the measured one by 4 percentage points in the median, but by 19 to 28 in copper, TiN and AuAl₂, and in an earlier test by 38 in VN."}, "notes": ["The spectrum is that of independent particles, without local fields or spin–orbit coupling. The free electrons' damping isn't calculated, but taken as 0.1 eV. The transitions between bands are smeared by 0.1 eV, and their lifetimes, which would smooth peaks and dips, are left out.", "A reflectance is a flat surface's at normal incidence, and the colour is that of its mirror reflection in daylight. They and ε are means over polarisations. The film is free-standing and has that mean ε, and the sunlight is AM1.5G. The sphere is far smaller than the wavelength, and a value for a range is a mean over photon energy. The dip is the lowest clear local minimum from 390 to 750 nm, and its place is only rough.", "These are the figures of the magnetic order that is given, and can change much with that order. The plasma energy and colour can be far off if the moments are false. The 4f electrons of Ho are held in the core, so every transition from or to them is missing.", "The lowest plasmon is taken as the first energy at which ε₁ rises through zero with an ε₂ under 2, or under 5 if that zero is sharp. The strongest peak of energy loss can lie far higher. Over 8 eV ε₁ often grazes zero, so the plasmon can be many eV wide, and another zero could have counted. Its energy hasn't been tested against measurement.", "The remaining notes are on the crystal's structure and ground state.", "A real form can lie above another if it is made at high pressure or temperature. DFT can also misrank two forms, as r²SCAN puts rutile above anatase, and hcp Co above bcc.", "Ho is calculated as trivalent, with its 4f electrons held in the core, so their moment and levels are left out. Its PAW file is pslibrary's, regenerated with an added f projector that was set by agreement with VASP."], "caution": "The crystal's structure or ground state is in some doubt; see the notes after the results.", "structure": {"cell": {"a": 8.17, "c": 6.231}, "sites": [["Ho", "4d", "1/3", "2/3", 0], ["Ho", "6g", 0.2537, 0, 0.25], ["Rh", "6g", 0.6046, 0, 0.25]], "relaxed_in": "r²SCAN", "starting_structure": "a measured one from the Crystallography Open Database"}, "values": {"unscreened_plasma_energy_of_free_electrons_eV": 2.46, "least_unscreened_plasma_energy_over_polarisations_eV": 2.23, "polarisation_of_plasmon_and_onset": "along c", "lowest_plasmon_eV": 11.3, "interband_onset_eV": null, "reflectance_percent": {"450 nm": 50, "550 nm": 52, "633 nm": 55, "650 nm": 56}, "permittivity_at_633_nm": {"ε1": -0.88, "ε2": 19}, "dip_in_reflectance": {"wavelength_nm": 460, "reflectance_percent": 50}, "interband_ε2": {"0.5 eV": 61, "0.75 eV": 43, "1 eV": 50, "1.25 eV": 34, "1.5 eV": 27, "2 eV": 19, "3 eV": 16, "5 eV": 6.1}, "plasmonic_quality_−ε1/ε2_at_633_nm": 0.05, "colour_CIELAB": {"L*": 78, "a*": 2, "b*": 2, "C*": 3}, "sunlight_absorbed_by_an_opaque_piece_percent": 42, "daylight_through_a_10_nm_film_percent": 25, "width_of_hyperbolic_range_eV": 0.0, "absorption_of_a_small_sphere_in_water_um2_per_um3": {"400 to 700 nm": 15, "700 to 1350 nm": 4.8}, "mean_interband_ε2_from_800_to_2500_nm": 42}, "ground_state": {"method": "r²SCAN", "program": "our DFT code", "energy_above_hull_meV_per_atom": 35, "magnetic_order_without_4f_moments": "ferromagnetic", "kind_of_order_is_decided_in_this_method": false}, "notes_on_the_results": {"notes": ["The free electrons' plasma energy is 2.46 eV (2.2 across c and 2.9 along c). The plasmon is given for light polarised along c, where the crystal conducts best. That polarisation's ε₁ first rises through zero at 0.56 eV, but with an ε₂ of 39 that is too damped to count as a plasmon. The lowest zero that is sharp, or has little loss, is the plasmon at 11.30 eV.", "For light polarised along c, the ε₂ of the transitions between bands is already over 1 at 0.3 eV, the lowest energy that is looked at, so no onset is given. A clear window, in which it stays under 1 just above the plasmon, is looked for only where the plasmon lies under 5 eV.", "At 633 nm, by axis, ε is 3.7 + 20i across c and −10 + 18i along c. Depending on the polarisation, it reflects 51% across c and 65% along c, a contrast of 14 points.", "The absorption of a small sphere of it in water has no strong, clear peak between 0.5 and 5 eV, but rises to 85 μm² per μm³ by 5 eV. The sphere's plasmon needs ε₁ near −3.5 and a small ε₂.", "From 1.64 eV to 2.67 eV, ε₁ is negative for one polarisation and positive for another, and that is the widest of several such stretches. But to count as hyperbolic it has to be larger in size than ε₂ in both, and no such range is 0.05 eV wide. Within that stretch it comes nearest at 1.92 eV, where ε is 3.7 + 20i across c and −11 + 20i along c.", "The remaining notes are on the crystal's structure and ground state.", "The crystal lies 35 meV per atom above another structure of this formula, one built by analogy with a form of Ho₅Ir₃, in space group P4/ncc.", "The magnetic order is undecided, since the lowest states are too close to rank with confidence. DFT often gives a metal weak moments, outside its 4f shells, that the real one lacks, so this one's may not be real. In the real crystal, ordered 4f spins can induce such weak moments, and set their order."]}, "run_times": {"this_property": ["Our DFT code, r²SCAN single point with independent-particle optics (16 atoms, 288 k-points, 290 bands, k·p interpolation between the k-points, spin-polarised): 2.5 min on 16 vCPUs (AMD EPYC)."]}}